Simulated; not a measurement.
{"formula": "GdBi2O4I", "space_group": "P4/mmm", "property": "lattice thermal conductivity", "of": {"temperature_K": 300}, "method": {"name": "the phonons' Boltzmann equation with three-phonon, four-phonon and isotope scattering but none by spins, and wave-like tunnelling between branches, on forces from r²SCAN", "program": "The DFT code, phono3py 4.13 and FourPhonon 1.3, with our own scripts for the force constants", "known_error": "In our test of r²SCAN near 300 K on 44 crystals that are bonded in three dimensions, it lay typically 13% above single crystals' measured values and 50% above polycrystals', and one in ten was off by a factor of 2. None of those was a metal or a magnet, or held hydrogen."}, "notes": ["The conductivity is a mean over directions, for the perfect lattice as it is at 0 K, whether or not that survives to this temperature.", "The force constants were fitted to the forces in 48 randomly displaced supercells, with Born charges found by perturbation theory with PBEsol, on the crystal as relaxed in that.", "The forces are those of the antiferromagnetic state that was calculated, at 0 K. Heat that the spins carry is left out, and so is their scattering of phonons. That scattering would lower the lattice's part, above all where the spins are disordered. In our test at 300 K, MnF₂, MnO and MnTe, and NiO and Fe₂O₃ with a U, came out at 0.7 to 1.4 times their measured conductivities, but Cr₂O₃ at 3.4 times.", "The strongest bonds set the cubic forces' share, which says little of a loosely held atom.", "The carriers' medians are weighted by the heat that each mode carries, and that of the free path needn't be the product of the other two. These medians follow whichever modes still carry the heat, so more scattering can raise them.", "The carriers' speed along a direction is only its part that way, and the figures that name no direction are of the mean.", "Branches are counted from the lowest at each wavevector.", "The phonons' mesh has 1,125 wavevectors, and a listed mode's share of the heat is that of all its equivalent wavevectors together. The modes nearest Γ also stand for the longer waves that the mesh misses, so their shares, and those of the lowest frequencies, depend on the mesh.", "Tunnelling between branches is in the conductivity, and is left out of the shares of the heat and of the medians.", "The heat capacity and the diffusivity too are the vibrations' alone.", "Wavevectors q are in the reciprocal axes of the conventional cell.", "The vibrations are calculated without spin–orbit coupling, which can shift them with such heavy atoms.", "The remaining notes are on the crystal's structure and ground state.", "The gap in r²SCAN is typically 20 to 30% too narrow, by our tests.", "With spin–orbit coupling a gap in r²SCAN is usually too narrow, so it needn't be nearer the real one than the gap without.", "r²SCAN can choose the wrong magnetic order, or give one to a crystal that really has none."], "values": {"conductivity_W_per_m_K": 5.9, "conductivity_by_axis_W_per_m_K": {"a": 8.1, "b": 8.1, "c": 1.4}, "isotopically_pure_conductivity_W_per_m_K": 5.9, "conductivity_in_100_nm_grains_W_per_m_K": 4.3, "conductivity_by_axis_within_one_100_nm_grain_W_per_m_K": {"a": 6.1, "b": 6.1, "c": 0.8}, "frequency_below_which_heat_is_carried_in_100_nm_grains_cm-1": {"50%": 70, "90%": 291}, "percent_of_heat_by_the_lowest_three_branches_in_100_nm_grains": 48, "lattice_thermal_diffusivity_mm2_per_s": 3.1, "isochoric_heat_capacity_MJ_per_m3_K": 1.92, "heat_carriers": {"median_free_path_nm": 22, "median_speed_km_per_s": 1.9, "median_lifetime_ps": 13, "percent_of_heat_capacity_that_carries_half_the_heat": 3.9}, "heat_carriers_along_the_best_direction": {"median_speed_km_per_s": 1.7, "median_lifetime_ps": 12, "percent_of_heat_capacity_that_carries_half_the_heat": 2.8}, "heat_carriers_along_the_worst_direction": {"median_speed_km_per_s": 1.5, "median_lifetime_ps": 43, "percent_of_heat_capacity_that_carries_half_the_heat": 0.14}, "frequency_below_which_heat_is_carried_cm-1": {"50%": 58, "90%": 256}, "percent_of_heat_by_frequency_cm-1": {"0 to 50": 42, "50 to 100": 39, "100 to 150": 7, "150 to 200": 1, "200 to 250": 1, "250 to 300": 3, "300 to 350": 4, "over 350": 3}, "percent_of_heat_by_branch": {"1": 14, "2": 25, "3": 19, "4": 6, "5": 5, "6": 6, "7 to 24": 25}, "modes_that_carry_the_most_heat": [{"branch": 2, "at": "q = (1/15, 0, 0)", "equivalent_wavevectors": 4, "frequency_cm-1": 17, "speed_km_per_s": 2.8, "lifetime_ps": 150, "percent_of_heat": 3.5}, {"branch": 3, "at": "q = (1/15, 0, 0)", "equivalent_wavevectors": 4, "frequency_cm-1": 24, "speed_km_per_s": 4.2, "lifetime_ps": 61, "percent_of_heat": 3.2}, {"branch": 1, "at": "q = (1/15, 0, 1/5)", "equivalent_wavevectors": 8, "frequency_cm-1": 18, "speed_km_per_s": 1.9, "lifetime_ps": 95, "percent_of_heat": 2.1}, {"branch": 3, "at": "q = (1/15, 1/15, 1/5)", "equivalent_wavevectors": 8, "frequency_cm-1": 39, "speed_km_per_s": 3.7, "lifetime_ps": 24, "percent_of_heat": 1.6}, {"branch": 3, "at": "q = (1/15, 1/15, 0)", "equivalent_wavevectors": 4, "frequency_cm-1": 37, "speed_km_per_s": 4.1, "lifetime_ps": 37, "percent_of_heat": 1.6}, {"branch": 2, "at": "q = (1/15, 0, 1/5)", "equivalent_wavevectors": 8, "frequency_cm-1": 21, "speed_km_per_s": 2.4, "lifetime_ps": 43, "percent_of_heat": 1.5}, {"branch": 2, "at": "q = (2/15, 1/15, 0)", "equivalent_wavevectors": 8, "frequency_cm-1": 30, "speed_km_per_s": 2.5, "lifetime_ps": 52, "percent_of_heat": 1.4}, {"branch": 3, "at": "q = (1/15, 0, 1/5)", "equivalent_wavevectors": 8, "frequency_cm-1": 29, "speed_km_per_s": 3.3, "lifetime_ps": 22, "percent_of_heat": 1.4}], "heat_capacity_weighted_anharmonic_linewidth_percent_of_frequency": 3.0, "cubic_forces_at_classical_thermal_displacements_percent_of_harmonic": 16, "four_phonon_percent_of_heat_carrying_phonons_scattering": 14, "tunnelling_percent_of_conductivity": 4}, "structure": {"cell": {"a": 3.936, "c": 9.703}, "sites": [["Gd", "1a", 0, 0, 0], ["Bi", "2h", 0.5, 0.5, 0.256], ["O", "4i", 0, 0.5, 0.1448], ["I", "1b", 0, 0, 0.5]], "relaxed_in": "r²SCAN", "starting_structure": "a measured one from the Crystallography Open Database"}, "ground_state": {"method": "r²SCAN", "program": "dft", "energy_above_hull_meV_per_atom": 0, "magnetic_order": "antiferromagnetic"}, "notes_on_the_results": {"notes": ["The conductivity would be 25% higher without four-phonon scattering, and 2% lower in the relaxation-time approximation.", "Our own correction for the longest sound waves, which phono3py's mesh samples poorly, gives 7% of the conductivity.", "The grains' walls are taken to scatter every phonon. The conductivity in grains includes 0.21 W/(m K) of tunnelling, which was calculated again with the walls' scattering added to the modes' widths. The values by axis within one grain include tunnelling.", "Tunnelling isn't calculated again for the mean values without four-phonon scattering and with one isotope of each element, but is held at 0.21 W/(m K).", "By the fitted force constants, the lowest optical mode at Γ is 55 cm⁻¹, moving the atoms mostly perpendicular to c, with 83% of its kinetic energy on I and 14% on Bi; and the lowest mode of the waves that double the cell, at Z, is 24 cm⁻¹, moving the atoms mostly perpendicular to c, with 69% of its kinetic energy on Bi and 23% on Gd. Under 40 cm⁻¹ the fit can be off by tens of cm⁻¹, and can hide a weak instability. A mode can be low because its atoms are heavy, so these shares needn't show which atom is held most loosely.", "A separate calculation of its harmonic spectrum, by frozen waves, found no imaginary mode at its own wavevectors."]}, "run_times": {"this_property": ["Drawing of randomly displaced supercells: 1 s on 4 vCPUs (Intel Xeon).", "r²SCAN single point, 52 runs (spin-polarised): from 31 s (64 atoms, 6 k-points) to 86 s (80 atoms, 2×2×2 k-mesh) on 16 vCPUs (AMD EPYC), summing to 42 min.", "PBEsol single point (16 atoms, 36 k-points, spin-polarised): 11 s on 4 vCPUs (AMD EPYC).", "PBEsol relaxation (16 atoms, 36 k-points, spin-polarised, 7 steps): 19 s on 4 vCPUs (AMD EPYC).", "PBEsol relaxation (16 atoms, 128 k-points, spin-polarised, 2 steps): 9 s on 16 vCPUs (AMD EPYC).", "PBEsol single point with band energies, 2 runs (16 atoms, 128 k-points, spin-polarised): 10 s (bands at 26 k-points) and 14 s (bands at 43 k-points) on 16 vCPUs (AMD EPYC).", "PBEsol DFPT permittivity and Born charges with their ground state (16 atoms, 75 k-points, further k-points of its own for the field's response, spin-polarised): 56 s on 16 vCPUs (AMD EPYC).", "phono3py and FourPhonon, phonon Boltzmann transport with three-phonon scattering and randomly sampled four-phonon processes, after a fit of force constants to given forces (8 atoms, 1,125 three-phonon q-points): 2.4 min on 16 vCPUs (Intel Xeon).", "Together these used 12 vCPU-hours."]}}